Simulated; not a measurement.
{"formula": "Rh5Sb", "space_group": "Cmmm", "property": "plasma frequency and Fermi velocity", "method": {"name": "r²SCAN", "program": "The DFT code and BoltzTraP2 26.3.1", "known_error": "In our tests on 28 metals, its plasma frequencies missed the measured ones by 13% in the median and were mostly too high, most of all in the magnets Fe and FeSn, at 1.7 and 2.6 times the measured."}, "notes": ["BoltzTraP2 interpolated the bands from 961 irreducible k-points. The sums over the Fermi surface are at 300 K, without spin–orbit coupling. The plasma frequency is Drude's, unscreened. All electrons are taken to have one mean free path λ, which isn't calculated. Correlations that make electrons heavier are left out."], "structure": {"cell": {"a": 3.901, "b": 11.52, "c": 3.908}, "sites": [["Rh", "2a", 0, 0, 0], ["Rh", "4i", 0, 0.329, 0], ["Rh", "4j", 0, 0.1671, 0.5], ["Sb", "2c", 0.5, 0, 0.5]], "relaxed_in": "r²SCAN", "starting_structure": "a calculated one from the Alexandria database"}, "values": {"plasma_frequency_eV": 4.21, "rms_fermi_velocity_1e5_m_per_s": 3.02, "resistivity_times_mean_free_path_1e-16_ohm_m2": 9.11, "lowest_plasma_frequency_eV": 3.12, "highest_plasma_frequency_eV": 4.87, "resistivity_times_mean_free_path_along_best_axis_1e-16_ohm_m2": 7.01, "resistivity_times_mean_free_path_along_worst_axis_1e-16_ohm_m2": 15.2}, "ground_state": {"method": "r²SCAN", "program": "dft", "energy_above_hull_meV_per_atom": 56, "magnetic_order": "none"}, "notes_on_the_results": {"notes": ["The plasma frequency is 4.87 eV along a, 4.43 along c and 3.12 along b, with a root mean square of 4.21. On their own k-mesh, these sums have 1.09 states per eV and atom at the Fermi level.", "The resistivity times λ is 7.01 × 10⁻¹⁶ Ω m² along a, 8.28 along c and 15.2 along b, with a harmonic mean of 9.11."]}, "run_times": {"this_property": ["r²SCAN single point with band energies, 3 runs (6 atoms, 480 k-points): from 14 s (bands at 149 k-points) to 23 s (bands at 320 k-points) on 4 vCPUs (AMD EPYC), summing to 57 s.", "r²SCAN single point with band energies, 2 runs (6 atoms, 480 k-points): 6 s (bands at 375 k-points) and 15 s (bands at 961 k-points) on 16 vCPUs (AMD EPYC).", "BoltzTraP2, band interpolation and Boltzmann transport, 3 runs (6 atoms, 7 bands): from 4 s (149 irreducible k-points) to 9 s (961 irreducible k-points) on 4 vCPUs (AMD EPYC), summing to 18 s.", "Together these used 11 vCPU-minutes."]}}